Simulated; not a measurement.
{"formula": "La3CoGa3Si2", "space_group": "P-62m", "property": "Bader charges", "method": {"name": "r²SCAN, with Bader's analysis of the density", "program": "our DFT code", "known_error": "In our tests on over 100 crystals, our DFT code's and VASP's mean charges of an element differed by 0.01 e in the median, and by about 0.3 e at most, in perchlorates, where our DFT code's match a calculation with all the electrons."}, "notes": ["A Bader charge is not an oxidation state: in a salt it's usually smaller, and in an alloy it also counts how the atoms share the space.", "Our own script averages the atoms' charges, and gives any maximum of the density on a bond between two like atoms of a non-metal or metalloid to those atoms.", "Electrons between the atoms, as in an electride, count as an atom's unless the density has a maximum there.", "The remaining notes are on the crystal's structure and ground state.", "r²SCAN puts the magnetic metals Cr, Fe and Co too low in energy beside many of their compounds, so one that has been made can seem unstable, most of all where that element is among its competing phases.", "r²SCAN can give a metal moments that are too large, or that the real one lacks, and can choose the wrong order."], "structure": {"cell": {"a": 7.201, "c": 4.334}, "sites": [["La", "3f", 0.3987, 0, 0], ["Co", "1a", 0, 0, 0], ["Ga", "3g", 0.7753, 0, 0.5], ["Si", "2d", "1/3", "2/3", 0.5]], "relaxed_in": "r²SCAN", "starting_structure": "a guess, made by putting other elements into a known structure and scaling its cell"}, "values": {"mean_charges_e": {"La": 1.34, "Co": -0.58, "Ga": -0.28, "Si": -1.3}, "mean_basin_volumes_Å3": {"La": 22.2, "Co": 17.0, "Ga": 19.9, "Si": 25.7}}, "ground_state": {"method": "r²SCAN", "program": "our DFT code", "energy_above_hull_meV_per_atom": 182, "magnetic_order": "antiferromagnetic"}, "run_times": {"this_property": ["Our DFT code, r²SCAN single point with Bader charges (18 atoms, 294 k-points, spin-polarised): 44 s on 16 vCPUs (AMD EPYC)."]}}